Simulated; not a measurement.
{"formula": "Nb6VMo", "space_group": "I4/mmm", "property": "electric field gradients and quadrupole couplings", "method": {"name": "r²SCAN", "program": "dft", "known_error": "In our tests on 74 crystals, none a known magnet or with a U, 83 quadrupole couplings lay typically 10% from the measured ones, but small ones can be far off, and in four salts with nearly degenerate d orbitals Fe's Mössbauer splittings were mostly 1.6 to 3 times too large."}, "notes": ["The gradients are for atoms at rest. Vzz is the tensor's principal value of largest size. A coupling is the size of eQVzz/h, for the isotope's tabulated quadrupole moment Q (Stone, IAEA, INDC(NDS)-0833, 2021). A site's number counts its element's sites in the structure's order.", "The gradients are those of the magnetic state, whose order, uneven filling of the orbitals or slight distortion can give a site a gradient or an asymmetry that the structure's symmetry forbids. Where it makes a site's atoms differ, the largest is given. An NQR line leaves out the hyperfine field of that order, which would split it.", "The remaining notes are on the crystal's structure and ground state.", "r²SCAN can give a metal moments that are too large, or that the real one lacks, and can choose the wrong order."], "caution": "Some of these results are doubtful; see the notes after them.", "structure": {"cell": {"a": 4.595, "c": 13.053}, "sites": [["Nb", "4e", 0, 0, 0.248], ["Nb", "8g", 0, 0.5, 0.1211], ["V", "2a", 0, 0, 0], ["Mo", "2b", 0, 0, 0.5]], "relaxed_in": "r²SCAN", "starting_structure": "a calculated one from the Alexandria database"}, "values": {"sites": {"Nb1": {"Vzz_1e21_V_per_m2": -0.62, "asymmetry": 0.0, "Vzz_axis": "along c", "isotope": "93Nb", "quadrupole_coupling_size_MHz": 4.77, "highest_NQR_line_MHz": 0.794}, "Nb2": {"Vzz_1e21_V_per_m2": -1.38, "asymmetry": 0.3, "Vzz_axis": "at right angles to c", "isotope": "93Nb", "quadrupole_coupling_size_MHz": 10.7, "highest_NQR_line_MHz": 1.76}, "V": {"Vzz_1e21_V_per_m2": -0.02}, "Mo": {"Vzz_1e21_V_per_m2": -1.47, "asymmetry": 0.0, "isotope": "95Mo", "quadrupole_coupling_size_MHz": 0.782, "highest_NQR_line_MHz": 0.235}}}, "ground_state": {"method": "r²SCAN", "program": "dft", "energy_above_hull_meV_per_atom": 28, "magnetic_order": "ferromagnetic", "kind_of_order_is_decided_in_this_method": false}, "notes_on_the_results": {"notes": ["At Nb2, a coarser mesh of k-points changes the gradient by 6%.", "By Löwdin's projections, Nb1's d orbitals hold 4.38 electrons, and dxy + dx²−y² − (dxz + dyz)/2 − dz² is +0.01, with z along the axis of Vzz; Nb2's d orbitals hold 4.35 electrons, and dxy + dx²−y² − (dxz + dyz)/2 − dz² is +0.03, with z along the axis of Vzz. These counts move charge from anions to cations, so they compare only between sites with like neighbours, and to about 0.03 electron. A positive imbalance makes Vzz more positive, but uneven p orbitals, which aren't counted, often outweigh it.", "At V and Mo, a coarser mesh of k-points may change the gradient by up to a quarter, or by 0.04 × 10²¹ V/m² where it is small.", "At V the asymmetry comes out as 0.00, and 51V's coupling and highest NQR line as 0.029 and 0.006 MHz. Only Vzz is given as a value, and it shows only that the gradient is near zero, since in a metal so small a one may be mostly the k-mesh's noise.", "The remaining notes are on the crystal's structure and ground state.", "The magnetic order is undecided, since the lowest states are too close to rank with confidence."]}, "run_times": {"this_property": ["r²SCAN single point with electric field gradients, 2 runs (8 atoms, spin-polarised): 27 s (1,600 k-points) and 35 s (3,087 k-points) on 16 vCPUs (Intel Xeon).", "r²SCAN single point (8 atoms, 800 k-points, spin-polarised): 97 s on 4 vCPUs (Intel Xeon).", "Together these used 23 vCPU-minutes."]}}